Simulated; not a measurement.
{"film": "amorphous InGaZnO₄ of low density (4.75 g/cm³)", "defect": "one added H", "method": "Plane-wave PAW DFT in VASP 6.6.1, with the potentials In_d, Ga_d_GW, Zn, O and H, at 450 eV, in a periodic amorphous cell of about 72 metal atoms, made self-consistent at the one k-point (¼, ¼, ¼). Each run begins with a rough one in PBEsol, which in a charged cell gives a BRMIX warning, as it starts from neutral atoms. Every run is a single point at a structure that r²SCAN relaxed in our DFT code, in a cell that a learned potential had quenched. A defect's structure is a minimum from a search about one site. It needn't be the lowest there, nor its charge the stable one. The cell has one defect for about 100 O, and a uniform background cancels any charge. Its O are matched to the perfect film's by the least movement, which also names any vacant site, and a distance from the defect is from the nearest of that site and its H. r²SCAN and LAK are meta-GGAs, and HSE06 is a screened hybrid. A quadrupole coupling, as NMR sees it, is C_Q = eQV_zz/h, where V_zz is the largest principal value in size of the electric field gradient at the nucleus, with the atoms at rest and no spin. η is that tensor's asymmetry, from 0 to 1, and near 1 the sign of C_Q means little. Q is 2.85783 for ²H, −25.58 for ¹⁷O, 772 for ¹¹⁵In, 107 for ⁷¹Ga and 122 for ⁶⁷Zn, in mb (Pyykkö, Mol. Phys. 116, 1328, 2018), the last good to 8%. The cores are frozen, so their polarisation is left out. The atoms described are any H, any hydroxyl's O, the nearest metal to any H on metal and, where electrons are trapped, the nearby metal or pair of metals whose spheres gain most s electrons in r²SCAN. Beside an H, those must also match the metals that hold the electrons in our DFT code. If that leaves no O or no metal, the most changed one is added, which is that within 4 Å whose 1s level the defect moves most, up or down. In, Ga and Zn count as bonded to O within 2.65, 2.35 and 2.5 Å, and to H within 2.45, 2.2 and 2.25, and H to O within 1.3.", "film's_making": "The film is modelled by 8 cubic, periodic and stoichiometric cells of 168 atoms, with no surface and no hydrogen of their own. A learned potential cooled each from a melt, at 10 K/ps from 1,900 to 700 K, in a swollen box that it then released, which left it less dense, with wider voids. r²SCAN relaxed the cells to zero pressure, though a cube keeps a shear stress of about 1 GPa, and aged them: it put a vacancy (neutral, and +2) or a proton at each O, or a hydride beside each metal atom, relaxed, undid that and relaxed again, and kept any form that was over 0.04 eV lower with no O–O or metal–metal bond. A wider search can still find lower ones. A sputtered or ALD film isn't made so, and its structure may differ.", "known_errors": "Against PySCF's r²SCAN with all electrons in 11 small molecules, the gradients at In, Ga and Zn were on average 10 to 12% too small with the usual potentials, and 2 to 4% with semicore ones, which free the next s and p shells. With either they were about 4% too small at O, and 3% too large at H. In four cells of amorphous InGaZnO₄, semicore potentials raised In's by 10%, Ga's by 9% and Zn's by 4%. No value here is corrected for that. In five defects' cells with the usual potentials, a cutoff of 600 eV or four k-points moved an element's in r²SCAN by under 1% on average. No larger cell was tried, and no second code has repeated a film.", "lab_check": "Against seven measured couplings of Zn, Ga and O in crystalline oxides and hydroxides, r²SCAN's median miss was 20%, which misses our bar of 15%, LAK's 20% and HSE06's 18%. r²SCAN's were 20 to 26% too small at three Ga, 43% at the one Zn, and up to 17% too large at three O. With semicore potentials, which we tried afterwards, its median miss was 18%. We found none at In or H, or in a film.", "series": "Quadrupole couplings: added H atoms in amorphous InGaZnO₄ of low density (4.75 g/cm³)", "cell": {"name": "cell 8, site 99", "atoms_with_no_defect": "In24 Ga24 Zn24 O96", "side_Å": 13.98, "film's_density_g/cm³": 4.75}, "charge": "−1", "hydrogen_is": "a hydroxyl", "atoms_within_4_Å_of_the_defect_or_described_below,_by_their_numbers_in_this_cell,_xyz_in_Å": "H 168: 0.00 0.00 0.00; O 133: 0.41 0.63 -0.61; O 77: -2.22 -0.23 -0.86; Zn 57: 1.57 1.76 0.56; O 154: 1.52 -1.99 -0.50; O 100: 2.20 0.17 1.43; In 20: -1.16 1.27 -2.02; In 19: 1.72 -0.61 -2.14; Zn 50: -2.15 -1.95 -0.09; In 6: 1.53 -1.92 1.63; O 99: 0.02 -0.94 2.80; O 148: 0.51 2.37 2.15; O 132: -0.86 -3.17 0.66; O 104: 0.65 1.08 -3.14; O 167: -2.86 -1.01 1.87; Zn 62: 0.49 -3.46 -0.77; O 91: -2.50 2.40 1.03; In 9: -3.51 0.70 0.53; In 16: 1.08 0.82 3.40; Ga 42: -1.71 -0.46 3.29; O 79: -1.07 3.26 -1.51; Ga 28: -1.28 2.64 2.42; O 72: 3.52 0.47 -1.60; In 23: 2.74 3.87 -0.08", "about_this_form": ["Its H is bonded as at charge +1, and metals nearby trap the two further electrons. Except in Ga-rich films with no In, such forms nearly always lie over their site's form at +1 in HSE06, even with the Fermi level at the conduction edge.", "The film doesn't go back once this defect is undone, so its changes include a lasting rearrangement."], "nuclei": [{"nucleus": "²H of atom 168", "is": "a hydroxyl's H", "neighbours_(and_how_many_O_each_metal_has)": "nearest O at 0.966 and 2.39 Å; its O has Zn at 2.00 Å (3 O), In at 2.20 Å (5 O), In at 2.36 Å (6 O)", "C_Q_MHz": {"r²SCAN": 0.303, "LAK": 0.304, "HSE06": 0.306}, "η": {"r²SCAN": 0.02, "LAK": 0.02, "HSE06": 0.02}}, {"nucleus": "¹⁷O of atom 133", "is": "a hydroxyl's O", "neighbours_(and_how_many_O_each_metal_has)": "Zn at 2.00 Å (3 O), In at 2.20 Å (5 O), In at 2.36 Å (6 O); H at 0.966 Å", "from_the_defect_Å": 0.97, "in_the_perfect_film": "Zn at 1.90 Å (4 O), Zn at 2.01 Å (4 O), In at 2.16 Å (6 O), In at 2.25 Å (6 O)", "moved_from_there_Å": 1.33, "in_the_perfect_film_in_r²SCAN": {"C_Q_MHz": -1.81, "η": 0.72}, "C_Q_MHz": {"r²SCAN": -6.35, "LAK": -6.71, "HSE06": -6.36}, "η": {"r²SCAN": 0.29, "LAK": 0.25, "HSE06": 0.29}}, {"nucleus": "¹¹⁵In of atom 23", "is": "a metal with a share of the trapped electrons", "neighbours": "O at 2.12, 2.18 and 2.18 Å; nearest metal Zn at 2.49 Å", "from_the_defect_Å": 4.74, "in_the_perfect_film": "O at 2.06, 2.07, 2.08 and 2.12 Å; nearest metal Zn at 2.99 Å", "moved_from_there_Å": 0.28, "s_electrons_gained_in_r²SCAN": 0.2, "in_the_perfect_film_in_r²SCAN": {"C_Q_MHz": -206, "η": 0.34}, "C_Q_MHz": {"r²SCAN": -422, "LAK": -425, "HSE06": -447}, "η": {"r²SCAN": 0.35, "LAK": 0.33, "HSE06": 0.34}}, {"nucleus": "⁶⁷Zn of atom 57", "is": "a metal with a share of the trapped electrons", "neighbours": "O at 1.93, 2.00 and 2.00 Å; nearest metal In at 2.49 Å", "from_the_defect_Å": 2.43, "in_the_perfect_film": "O at 1.90, 1.95, 2.07 and 2.07 Å; nearest metal In at 3.01 Å", "moved_from_there_Å": 0.77, "s_electrons_gained_in_r²SCAN": 0.06, "in_the_perfect_film_in_r²SCAN": {"C_Q_MHz": 21.3, "η": 0.88}, "C_Q_MHz": {"r²SCAN": -16.3, "LAK": -17.0, "HSE06": -17.4}, "η": {"r²SCAN": 0.4, "LAK": 0.39, "HSE06": 0.37}}], "other_atoms_within_4_Å": {"columns": "the atom (and its neighbours), its distance from the defect in Å, C_Q in MHz in the perfect film in r²SCAN, the same here in r²SCAN, LAK and HSE06, and η here in r²SCAN", "rows": ["O 77 (In2Zn) 2.39 4.58 5.86 5.44 6.08 0.56", "O 154 (In2Zn) 2.55 4.09 5.48 5.02 5.72 0.55", "O 100 (In2GaZn, was InGaZn2) 2.63 -4.75 2.09 1.91 2.16 0.47", "In 20 (5 O, was 4 O) 2.65 130 73 73 77 0.28", "In 19 (6 O) 2.81 -99 45 44 47 0.30", "Zn 50 (4 O) 2.91 34.3 31.4 32.0 32.2 0.94", "In 6 (5 O, was 6 O) 2.94 -136 -86 -84 89 0.96", "O 99 (In2Ga) 2.95 5.02 5.19 4.76 5.50 0.77", "O 148 (InGaZn) 3.24 4.49 3.86 3.47 4.06 0.17", "O 132 (GaZn2, was InGaZn2) 3.35 -2.38 -4.04 -3.88 -4.17 0.90", "O 104 (In3Zn) 3.39 2.63 -2.61 -2.45 -2.73 0.82", "O 167 (In2GaZn) 3.56 -2.64 4.08 3.79 4.28 0.60", "Zn 62 (3 O) 3.58 54.1 53.6 53.9 54.8 0.75", "O 91 (In2Ga) 3.62 4.75 4.76 4.28 5.04 0.58", "In 9 (5 O) 3.62 -101 -141 -140 -151 0.68", "In 16 (5 O) 3.66 278 220 217 229 0.49", "Ga 42 (4 O) 3.74 -9.0 8.8 8.7 9.3 0.47", "O 79 (In3) 3.75 4.48 5.06 4.54 5.40 0.49", "Ga 28 (4 O) 3.81 23.7 29.8 29.6 30.8 0.30", "O 72 (InGaZn) 3.89 5.11 4.67 4.26 4.91 0.37"]}, "run_times": ["r²SCAN ground state, with core levels and field gradients, in VASP, 2 runs (168 to 169 atoms): 868 to 1,334 s each on 16 vCPUs (AMD EPYC).", "LAK ground state, with core levels and field gradients, in VASP (169 atoms): 1,519 s on 16 vCPUs (AMD EPYC).", "HSE06 ground state, with core levels and field gradients, in VASP (169 atoms): 4,184 s on 16 vCPUs (AMD EPYC)."]}